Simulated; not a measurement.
{"formula": "CuZnO(AsO4)", "space_group": "Pnnm", "property": "phonon spectrum", "method": {"name": "harmonic phonons by finite displacements in r²SCAN", "program": "Our DFT code for the forces and phonopy 4.13 for the interpolation, with our own scripts for the force constants and sums", "known_error": "In our tests of r²SCAN, 11 of 136 crystals with a measured structure had an imaginary mode, and in 7 crystals whose lowest mode was at 20i to 73i cm⁻¹, VASP's lay within 9 cm⁻¹ of it."}, "notes": ["The force constants are from frozen waves at 8 distinct wavevectors, on a superlattice that is at least 11 Å across.", "The LO–TO splitting is from Born charges and ε∞ found by perturbation theory in our DFT code with r²SCAN.", "The zone's boundary is listed only where a wave doubles the cell.", "The dispersion's lines are in the reciprocal axes of the conventional cell, and run from Γ up to the wave that doubles the primitive cell. A point with * is interpolated, which is least sure for the lowest branches, and can make a real mode imaginary. At ζ = 0 the longitudinal modes have their shift for that direction. Only the lowest and the highest modes are listed, and … stands for the rest.", "A negative frequency is an imaginary one.", "Wavevectors q are in the reciprocal axes of the conventional cell.", "The remaining notes are on the crystal's structure and ground state.", "The gap of an oxide of Zn, Cd, In or tetravalent Sn in r²SCAN is often half the real one."], "caution": "Some of these results are doubtful; see the notes after them.", "values": {"has_imaginary_modes": true, "most_imaginary_frequency_cm-1": -23, "most_imaginary_at": "Γ", "highest_frequency_cm-1": 924, "optical_frequencies_at_gamma_cm-1": [-23, 21, 64, 78, 80, 86, 94, 104, 105, 109, 118, 118, 123, 136, 136, 137, 143, 145, 148, 160, 171, 173, 179, 181, 181, 188, 192, 195, 198, 200, 203, 213, 216, 226, 236, 240, 245, 266, 273, 273, 281, 283, 286, 292, 297, 304, 305, 345, 348, 356, 358, 360, 389, 396, 397, 398, 400, 421, 432, 441, 448, 482, 484, 489, 490, 498, 508, 538, 540, 580, 588, 593, 593, 636, 637, 639, 643, 727, 727, 752, 764, 804, 804, 863, 864, 866, 867, 868, 879, 894, 895, 899, 924], "frequencies_at_zone_boundary_cm-1": {"q = (0, 1/2, 0)": [-18, -18, 41, 41, 56, 56, 79, 79, 84, 84, 109, 109, 114, 114, 126, 126, 126, 126, 139, 139, 144, 144, 158, 158, 177, 177, 180, 180, 190, 190, 195, 195, 204, 204, 223, 223, 234, 234, 247, 247, 267, 267, 281, 281, 288, 288, 293, 293, 301, 301, 346, 346, 359, 359, 381, 381, 396, 396, 400, 400, 429, 429, 448, 448, 478, 478, 490, 490, 516, 516, 539, 539, 587, 587, 593, 593, 636, 636, 641, 641, 734, 734, 759, 759, 815, 815, 865, 865, 868, 868, 874, 874, 894, 894, 914, 914], "q = (1/2, 0, 0)": [37, 37, 59, 59, 71, 71, 78, 78, 78, 78, 104, 104, 108, 108, 115, 115, 116, 116, 136, 136, 149, 149, 173, 173, 176, 176, 183, 183, 194, 194, 197, 197, 202, 202, 214, 214, 233, 233, 244, 244, 272, 272, 281, 281, 289, 289, 292, 292, 302, 302, 344, 344, 362, 362, 372, 372, 397, 397, 399, 399, 425, 425, 446, 446, 490, 490, 490, 490, 512, 512, 539, 539, 586, 586, 593, 593, 636, 636, 641, 641, 728, 728, 758, 758, 808, 808, 866, 866, 867, 867, 873, 873, 896, 896, 906, 906], "q = (1/2, 1/2, 0)": [37, 37, 63, 63, 76, 76, 77, 77, 83, 83, 95, 95, 98, 98, 115, 115, 135, 135, 142, 142, 144, 144, 165, 165, 175, 175, 180, 180, 188, 188, 188, 188, 203, 203, 224, 224, 232, 232, 247, 247, 275, 275, 275, 275, 290, 290, 292, 292, 300, 300, 344, 344, 366, 366, 371, 371, 396, 396, 400, 400, 426, 426, 448, 448, 481, 481, 490, 490, 521, 521, 539, 539, 585, 585, 593, 593, 637, 637, 641, 641, 732, 732, 757, 757, 812, 812, 866, 866, 867, 867, 872, 872, 897, 897, 905, 905], "q = (0, 0, 1/2)": [47, 47, 74, 74, 99, 99, 103, 103, 111, 111, 123, 123, 131, 131, 131, 131, 140, 140, 149, 149, 151, 151, 161, 161, 169, 169, 190, 190, 190, 190, 201, 201, 211, 211, 218, 218, 227, 227, 251, 251, 258, 258, 266, 266, 280, 280, 291, 291, 304, 304, 325, 325, 354, 354, 366, 366, 399, 399, 404, 404, 430, 430, 443, 443, 483, 483, 494, 494, 520, 520, 567, 567, 574, 574, 590, 590, 647, 647, 650, 650, 716, 716, 754, 754, 801, 801, 866, 866, 880, 880, 883, 883, 902, 902, 923, 923], "q = (0, 1/2, 1/2)": [56, 56, 78, 78, 98, 98, 100, 100, 109, 109, 115, 115, 127, 127, 129, 129, 148, 148, 154, 154, 156, 156, 162, 162, 168, 168, 182, 182, 198, 198, 202, 202, 217, 217, 220, 220, 222, 222, 241, 241, 258, 258, 262, 262, 283, 283, 297, 297, 300, 300, 320, 320, 362, 362, 365, 365, 403, 403, 405, 405, 430, 430, 437, 437, 485, 485, 494, 494, 521, 521, 567, 567, 574, 574, 590, 590, 647, 647, 650, 650, 720, 720, 747, 747, 803, 803, 865, 865, 881, 881, 882, 882, 903, 903, 921, 921], "q = (1/2, 0, 1/2)": [58, 58, 78, 78, 83, 83, 98, 98, 114, 114, 117, 117, 126, 126, 129, 129, 135, 135, 146, 146, 162, 162, 171, 171, 171, 171, 173, 173, 192, 192, 206, 206, 212, 212, 218, 218, 226, 226, 253, 253, 258, 258, 270, 270, 281, 281, 297, 297, 300, 300, 324, 324, 355, 355, 362, 362, 396, 396, 408, 408, 433, 433, 440, 440, 482, 482, 496, 496, 520, 520, 567, 567, 572, 572, 591, 591, 647, 647, 650, 650, 717, 717, 752, 752, 801, 801, 865, 865, 880, 880, 883, 883, 907, 907, 914, 914], "q = (1/2, 1/2, 1/2)": [66, 66, 83, 83, 86, 86, 91, 91, 108, 108, 114, 114, 120, 120, 122, 122, 144, 144, 156, 156, 166, 166, 168, 168, 173, 173, 180, 180, 198, 198, 198, 198, 213, 213, 215, 215, 228, 228, 245, 245, 259, 259, 262, 262, 282, 282, 300, 300, 303, 303, 321, 321, 357, 357, 363, 363, 404, 404, 406, 406, 432, 432, 434, 434, 485, 485, 496, 496, 520, 520, 567, 567, 572, 572, 591, 591, 646, 646, 650, 650, 720, 720, 748, 748, 802, 802, 864, 864, 881, 881, 882, 882, 908, 908, 912, 912]}, "dispersion_cm-1": {"(ζ, 0, 0)": {"ζ = 0": [-23, 0, 0, 0, 21, 64, 78, 80, 86, 95, 104, 105, 109, 118, 120, 123, 136, "…", 879, 894, 897, 899, 924], "ζ = 1/24*": [-23, 4, 5, 8, 24, 63, 78, 80, 86, 94, 104, 105, 109, 118, 120, "…", 879, 894, 897, 899, 923], "ζ = 1/4*": [4, 31, 31, 45, 55, 58, 79, 83, 85, 85, 100, 103, 107, 110, 118, "…", 877, 894, 898, 899, 918], "ζ = 1/2": [37, 37, 59, 59, 71, 71, 78, 78, 78, 78, 104, 104, 108, 108, 115, 115, 116, 116, 136, 136, 149, 149, 173, 173, 176, 176, 183, 183, 194, 194, "…", 866, 866, 867, 867, 873, 873, 896, 896, 906, 906]}, "(0, ζ, 0)": {"ζ = 0": [-23, 0, 0, 0, 21, 64, 78, 80, 86, 94, 104, 105, 109, 118, 119, 123, 136, "…", 879, 894, 895, 903, 924], "ζ = 5/24*": [-24, 15, 18, 25, 38, 59, 78, 80, 82, 93, 102, 106, 113, 118, 121, "…", 878, 894, 895, 906, 922], "ζ = 1/4*": [-24, 13, 21, 30, 45, 57, 78, 80, 80, 93, 102, 107, 114, 118, 121, "…", 878, 894, 894, 907, 921], "ζ = 1/2": [-18, -18, 41, 41, 57, 57, 79, 79, 84, 84, 109, 109, 114, 114, 126, 126, 126, 126, 139, 139, 144, 144, 158, 158, 177, 177, 180, 180, 190, 190, "…", 865, 865, 868, 868, 874, 874, 894, 894, 914, 914]}, "(0, 0, ζ)": {"ζ = 0": [-23, 0, 0, 0, 21, 64, 78, 80, 86, 94, 104, 105, 109, 118, 119, 124, 136, "…", 894, 895, 899, 906, 924], "ζ = 1/4*": [31, 37, 42, 53, 88, 91, 94, 95, 104, 105, 107, 115, 121, 122, 128, "…", 888, 897, 900, 915, 923], "ζ = 1/2": [47, 47, 74, 74, 99, 99, 103, 103, 111, 111, 123, 123, 131, 131, 131, 131, 140, 140, 149, 149, 151, 151, 161, 161, 169, 169, 190, 190, 191, 191, "…", 866, 866, 880, 880, 883, 883, 902, 902, 923, 923]}}, "density_of_states": {"bin_width_cm-1": 50, "percent_of_modes": [2, 8, 12, 11, 9, 9, 4, 6, 7, 4, 3, 6, 3, 1, 2, 2, 2, 7, 3], "percent_imaginary": 0.1}, "mean_frequency_cm-1": null, "zero_point_energy_meV_per_atom": null, "vibrational_entropy_J_per_K_mol_atoms": null, "isochoric_heat_capacity_J_per_K_mol_atoms": null}, "structure": {"cell": {"a": 8.566, "b": 8.685, "c": 5.723}, "sites": [["Cu", "4e", 0, 0, 0.2451], ["Zn", "4g", 0.3514, 0.1109, 0], ["As", "4g", 0.272, 0.7466, 0], ["O", "4g", 0.1155, 0.0671, 0], ["O", "4g", 0.3755, 0.5723, 0], ["O", "4g", 0.4049, 0.8898, 0], ["O", "8h", 0.1617, 0.7518, 0.239]], "relaxed_in": "r²SCAN", "starting_structure": "a calculated one from the Alexandria database"}, "ground_state": {"method": "r²SCAN", "program": "our DFT code", "energy_above_hull_meV_per_atom": 51, "magnetic_order": "none"}, "notes_on_the_results": {"notes": ["There are imaginary modes at 2 of the 8 wavevectors that were calculated. The lowest calculated mode is 23i cm⁻¹ at Γ. It has 92% of its kinetic energy on O. O moves furthest. So the crystal would probably distort at 0 K, unless zero-point motion prevents it. Heat can make such a structure stable, which harmonic phonons can't show.", "The optical frequencies at Γ are without the shift of the longitudinal modes, which takes none above the highest.", "The sums over the modes don't count as values, since they need every mode to be real. With every imaginary mode taken as a real one of the same size, the sums over the zone give a mean frequency of 382 cm⁻¹, a zero-point energy of 71.1 meV per atom, and at 298 K an entropy of 20.4 and a heat capacity of 18.4 J/(K·mol of atoms). The lowest gap in the spectrum runs from 306 to 320 cm⁻¹."]}, "run_times": {"this_property": ["Our DFT code, r²SCAN single point, 126 runs: from 24 s (32 atoms, 128 k-points) to 4.9 min (64 atoms, 64 k-points) on 16 vCPUs, summing to 3.0 h.", "Our DFT code, r²SCAN DFPT permittivity and Born charges with their ground state (32 atoms, 90 k-points, further k-points of its own for the field's response): 3.1 min on 16 vCPUs (Intel Xeon).", "phonopy, phonon spectrum and thermal properties from given force constants (32 atoms): 16 s on 4 vCPUs (Intel Xeon).", "phonopy, phonon density of states from given force constants (32 atoms): 2 s on 4 vCPUs (Intel Xeon).", "phonopy, phonon dispersion from given force constants (32 atoms): 2 s on 4 vCPUs (Intel Xeon).", "Together these used 48 vCPU-hours."]}}